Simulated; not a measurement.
{"series": "A free film of polar orthorhombic (Pca2₁) HfO2 with (001) faces, 6 layers of cations thick, with 1 × (OH⁻ added on the polarisation's positive face and H⁺ added on its negative one) in the cell", "what_changes": "the strain", "about": "These values are gathered from the members' own records, and the series may have further members that aren't given here. A pair of members is compared in the methods that have both. The methods disagree on it if two put it in opposite orders, each by more than any stated margin, and it's otherwise too close to tell if one is within that margin. Signs are counted likewise. A percentage is null where the mean size is within the margin. Agreement between methods doesn't show that they're right.", "quantities": [{"quantity": "the mean surface energy of its two faces, against free H2O at 0 K, in J/m²", "methods_and_checks": ["Single points, in VASP unless another code is named, on r²SCAN+rVV10 structures that the learned potential PET-MAD searched, at 0 K with static nuclei. One-shot HSE06 is HSE06's energy and levels on r²SCAN+rVV10's orbitals, without self-consistency. It hasn't been checked against measurements. A search with twice the effort, from another seed, found a lower form, by over 0.02 J/m², in 3 of 34 films with an ending or moved ions that keep their phase. The largest gain was 0.09 J/m², or 8% of their mean surface energy. The records give the forms so found, but a film with no such start may have missed as much."], "members": [{"member": "at -3% biaxial strain", "r²SCAN+rVV10": 1.574, "r²SCAN": 1.36, "PBEsol": 1.257, "LDA": 1.375, "one-shot HSE06": 1.279, "HSE06": 1.274}, {"member": "at -1.5% biaxial strain", "r²SCAN+rVV10": 1.58, "r²SCAN": 1.372, "PBEsol": 1.27, "LDA": 1.379, "one-shot HSE06": 1.291, "HSE06": 1.286}, {"member": "at its crystal's own lattice", "r²SCAN+rVV10": 1.565, "r²SCAN": 1.364, "PBEsol": 1.264, "LDA": 1.367, "one-shot HSE06": 1.282, "HSE06": 1.277}, {"member": "at +1.5% biaxial strain", "r²SCAN+rVV10": 1.537, "r²SCAN": 1.345, "PBEsol": 1.246, "LDA": 1.34, "one-shot HSE06": 1.265, "HSE06": 1.261}, {"member": "at +3% biaxial strain", "r²SCAN+rVV10": 1.502, "r²SCAN": 1.32, "PBEsol": 1.22, "LDA": 1.306, "one-shot HSE06": 1.245, "HSE06": 1.241}, {"member": "with its lattice free", "r²SCAN+rVV10": 1.522, "r²SCAN": 1.325, "PBEsol": 1.227, "LDA": 1.32, "one-shot HSE06": 1.239, "HSE06": 1.235}], "agreement": {"margin": 0.02, "all methods": {"on_each_member's_sign": {"agree": 6, "disagree": 0}, "on_each_pair's_order": {"agree": 7, "disagree": 0, "too_close_to_tell": 8}}, "r²SCAN against r²SCAN+rVV10": {"on_each_member's_sign": {"agree": 6, "disagree": 0}, "on_each_pair's_order": {"agree": 8, "disagree": 0, "too_close_to_tell": 7}, "mean_difference": -0.199, "mean_absolute_difference_as_percent_of_the_mean_size": 12.9, "mean_absolute_difference_in_changes_between_members_as_percent_of_their_mean_size": 36.9}, "PBEsol against r²SCAN+rVV10": {"on_each_member's_sign": {"agree": 6, "disagree": 0}, "on_each_pair's_order": {"agree": 8, "disagree": 0, "too_close_to_tell": 7}, "mean_difference": -0.299, "mean_absolute_difference_as_percent_of_the_mean_size": 19.4, "mean_absolute_difference_in_changes_between_members_as_percent_of_their_mean_size": 41.5}, "LDA against r²SCAN+rVV10": {"on_each_member's_sign": {"agree": 6, "disagree": 0}, "on_each_pair's_order": {"agree": 10, "disagree": 0, "too_close_to_tell": 5}, "mean_difference": -0.199, "mean_absolute_difference_as_percent_of_the_mean_size": 12.9, "mean_absolute_difference_in_changes_between_members_as_percent_of_their_mean_size": 7.5}, "one-shot HSE06 against r²SCAN+rVV10": {"on_each_member's_sign": {"agree": 6, "disagree": 0}, "on_each_pair's_order": {"agree": 7, "disagree": 0, "too_close_to_tell": 8}, "mean_difference": -0.28, "mean_absolute_difference_as_percent_of_the_mean_size": 18.1, "mean_absolute_difference_in_changes_between_members_as_percent_of_their_mean_size": 42.0}, "HSE06 against r²SCAN+rVV10": {"on_each_member's_sign": {"agree": 6, "disagree": 0}, "on_each_pair's_order": {"agree": 7, "disagree": 0, "too_close_to_tell": 8}, "mean_difference": -0.284, "mean_absolute_difference_as_percent_of_the_mean_size": 18.4, "mean_absolute_difference_in_changes_between_members_as_percent_of_their_mean_size": 43.6}}}, {"quantity": "the film's energy over the compound's usual crystal, against free H2O at 0 K, in meV per cation", "methods_and_checks": ["Single points, in VASP unless another code is named, on r²SCAN+rVV10 structures that the learned potential PET-MAD searched, at 0 K with static nuclei. One-shot HSE06 is HSE06's energy and levels on r²SCAN+rVV10's orbitals, without self-consistency. It hasn't been checked against measurements. A search with twice the effort, from another seed, found a lower form, by over 0.02 J/m², in 3 of 34 films with an ending or moved ions that keep their phase. The largest gain was 0.09 J/m², or 8% of their mean surface energy. The records give the forms so found, but a film with no such start may have missed as much."], "members": [{"member": "at -3% biaxial strain", "r²SCAN+rVV10": 549.6, "r²SCAN": 525.4, "PBEsol": 479.4, "LDA": 452.8, "one-shot HSE06": 503.9, "HSE06": 502.7}, {"member": "at -1.5% biaxial strain", "r²SCAN+rVV10": 487.2, "r²SCAN": 456.2, "PBEsol": 419.8, "LDA": 414.4, "one-shot HSE06": 439.5, "HSE06": 438.7}, {"member": "at its crystal's own lattice", "r²SCAN+rVV10": 471.3, "r²SCAN": 433.5, "PBEsol": 404.6, "LDA": 421.1, "one-shot HSE06": 421.2, "HSE06": 420.5}, {"member": "at +1.5% biaxial strain", "r²SCAN+rVV10": 498.9, "r²SCAN": 454.7, "PBEsol": 430.6, "LDA": 468.6, "one-shot HSE06": 447.0, "HSE06": 446.4}, {"member": "at +3% biaxial strain", "r²SCAN+rVV10": 564.6, "r²SCAN": 513.6, "PBEsol": 492.3, "LDA": 551.3, "one-shot HSE06": 509.1, "HSE06": 508.6}, {"member": "with its lattice free", "r²SCAN+rVV10": 459.7, "r²SCAN": 422.9, "PBEsol": 394.4, "LDA": 408.3, "one-shot HSE06": 409.6, "HSE06": 409.0}], "agreement": {"margin": 3.0, "all methods": {"on_each_member's_sign": {"agree": 6, "disagree": 0}, "on_each_pair's_order": {"agree": 11, "disagree": 3, "too_close_to_tell": 1}}, "r²SCAN against r²SCAN+rVV10": {"on_each_member's_sign": {"agree": 6, "disagree": 0}, "on_each_pair's_order": {"agree": 13, "disagree": 1, "too_close_to_tell": 1}, "mean_difference": -37.5, "mean_absolute_difference_as_percent_of_the_mean_size": 7.4, "mean_absolute_difference_in_changes_between_members_as_percent_of_their_mean_size": 22.6}, "PBEsol against r²SCAN+rVV10": {"on_each_member's_sign": {"agree": 6, "disagree": 0}, "on_each_pair's_order": {"agree": 15, "disagree": 0}, "mean_difference": -68.4, "mean_absolute_difference_as_percent_of_the_mean_size": 13.5, "mean_absolute_difference_in_changes_between_members_as_percent_of_their_mean_size": 6.0}, "LDA against r²SCAN+rVV10": {"on_each_member's_sign": {"agree": 6, "disagree": 0}, "on_each_pair's_order": {"agree": 13, "disagree": 2}, "mean_difference": -52.5, "mean_absolute_difference_as_percent_of_the_mean_size": 10.4, "mean_absolute_difference_in_changes_between_members_as_percent_of_their_mean_size": 70.8}, "one-shot HSE06 against r²SCAN+rVV10": {"on_each_member's_sign": {"agree": 6, "disagree": 0}, "on_each_pair's_order": {"agree": 15, "disagree": 0}, "mean_difference": -50.2, "mean_absolute_difference_as_percent_of_the_mean_size": 9.9, "mean_absolute_difference_in_changes_between_members_as_percent_of_their_mean_size": 8.0}, "HSE06 against r²SCAN+rVV10": {"on_each_member's_sign": {"agree": 6, "disagree": 0}, "on_each_pair's_order": {"agree": 15, "disagree": 0}, "mean_difference": -50.9, "mean_absolute_difference_as_percent_of_the_mean_size": 10.1, "mean_absolute_difference_in_changes_between_members_as_percent_of_their_mean_size": 7.5}}}, {"quantity": "the film's gap, in eV", "methods_and_checks": ["Single points, in VASP unless another code is named, on r²SCAN+rVV10 structures that the learned potential PET-MAD searched, at 0 K with static nuclei. One-shot HSE06 is HSE06's energy and levels on r²SCAN+rVV10's orbitals, without self-consistency. The crystals' ionisation energies in HSE06, one-shot or self-consistent, against 9 from photoemission on oxides and GaN: 7% off on average (our mark is 10%), and 3 are too large in size; the changes between them are 71% off (mark 50%), and 24 of 27 go the right way. This missed our marks. A search with twice the effort, from another seed, found a lower form, by over 0.02 J/m², in 3 of 34 films with an ending or moved ions that keep their phase. The largest gain was 0.09 J/m², or 8% of their mean surface energy. The records give the forms so found, but a film with no such start may have missed as much. With hydrogen on the faces, the levels depend on which of several nearly tied arrangements is lowest. In 33 of our first 94 watered films with several forms, those within 0.1 eV of each other differed by over 0.5 eV in the vacuum's step, and by up to 1.9 eV, or 30% of an ionisation energy. One-shot gaps are wider than self-consistent ones by 10% in TiO2, 32% in CeO2, and within 5% of them in our other compounds that had both."], "members": [{"member": "at -3% biaxial strain", "r²SCAN+rVV10": 3.39, "one-shot HSE06": 4.62, "HSE06": 4.59}, {"member": "at -1.5% biaxial strain", "r²SCAN+rVV10": 3.71, "one-shot HSE06": 4.93, "HSE06": 4.9}, {"member": "at its crystal's own lattice", "r²SCAN+rVV10": 3.98, "one-shot HSE06": 5.14, "HSE06": 5.02}, {"member": "at +1.5% biaxial strain", "r²SCAN+rVV10": 4.0, "one-shot HSE06": 5.15, "HSE06": 5.03}, {"member": "at +3% biaxial strain", "r²SCAN+rVV10": 4.0, "one-shot HSE06": 5.13, "HSE06": 4.98}, {"member": "with its lattice free", "r²SCAN+rVV10": 4.02, "one-shot HSE06": 5.18, "HSE06": 5.06}], "agreement": {"margin": 0.05, "all methods": {"on_each_member's_sign": {"agree": 6, "disagree": 0}, "on_each_pair's_order": {"agree": 9, "disagree": 0, "too_close_to_tell": 6}}, "one-shot HSE06 against r²SCAN+rVV10": {"on_each_member's_sign": {"agree": 6, "disagree": 0}, "on_each_pair's_order": {"agree": 9, "disagree": 0, "too_close_to_tell": 6}, "mean_difference": 1.18, "mean_absolute_difference_as_percent_of_the_mean_size": 30.5, "mean_absolute_difference_in_changes_between_members_as_percent_of_their_mean_size": 17.6}, "HSE06 against r²SCAN+rVV10": {"on_each_member's_sign": {"agree": 6, "disagree": 0}, "on_each_pair's_order": {"agree": 9, "disagree": 0, "too_close_to_tell": 6}, "mean_difference": 1.08, "mean_absolute_difference_as_percent_of_the_mean_size": 28.1, "mean_absolute_difference_in_changes_between_members_as_percent_of_their_mean_size": 39.1}}}, {"quantity": "the crystal's ionisation energy through the film's faces, as their mean, in eV", "methods_and_checks": ["Single points, in VASP unless another code is named, on r²SCAN+rVV10 structures that the learned potential PET-MAD searched, at 0 K with static nuclei. One-shot HSE06 is HSE06's energy and levels on r²SCAN+rVV10's orbitals, without self-consistency. The crystals' ionisation energies in HSE06, one-shot or self-consistent, against 9 from photoemission on oxides and GaN: 7% off on average (our mark is 10%), and 3 are too large in size; the changes between them are 71% off (mark 50%), and 24 of 27 go the right way. This missed our marks. A search with twice the effort, from another seed, found a lower form, by over 0.02 J/m², in 3 of 34 films with an ending or moved ions that keep their phase. The largest gain was 0.09 J/m², or 8% of their mean surface energy. The records give the forms so found, but a film with no such start may have missed as much. With hydrogen on the faces, the levels depend on which of several nearly tied arrangements is lowest. In 33 of our first 94 watered films with several forms, those within 0.1 eV of each other differed by over 0.5 eV in the vacuum's step, and by up to 1.9 eV, or 30% of an ionisation energy. One-shot gaps are wider than self-consistent ones by 10% in TiO2, 32% in CeO2, and within 5% of them in our other compounds that had both."], "members": [{"member": "at -3% biaxial strain", "r²SCAN+rVV10": 7.03, "one-shot HSE06": 7.78, "HSE06": 7.76}, {"member": "at -1.5% biaxial strain", "r²SCAN+rVV10": 7.05, "one-shot HSE06": 7.8, "HSE06": 7.78}, {"member": "at its crystal's own lattice", "r²SCAN+rVV10": 6.88, "one-shot HSE06": 7.63, "HSE06": 7.59}, {"member": "at +1.5% biaxial strain", "r²SCAN+rVV10": 6.78, "one-shot HSE06": 7.53, "HSE06": 7.49}, {"member": "at +3% biaxial strain", "r²SCAN+rVV10": 6.64, "one-shot HSE06": 7.38, "HSE06": 7.33}, {"member": "with its lattice free", "r²SCAN+rVV10": 6.81, "one-shot HSE06": 7.57, "HSE06": 7.53}], "agreement": {"margin": 0.05, "all methods": {"on_each_member's_sign": {"agree": 6, "disagree": 0}, "on_each_pair's_order": {"agree": 13, "disagree": 0, "too_close_to_tell": 2}}, "one-shot HSE06 against r²SCAN+rVV10": {"on_each_member's_sign": {"agree": 6, "disagree": 0}, "on_each_pair's_order": {"agree": 13, "disagree": 0, "too_close_to_tell": 2}, "mean_difference": 0.75, "mean_absolute_difference_as_percent_of_the_mean_size": 10.9, "mean_absolute_difference_in_changes_between_members_as_percent_of_their_mean_size": 3.5}, "HSE06 against r²SCAN+rVV10": {"on_each_member's_sign": {"agree": 6, "disagree": 0}, "on_each_pair's_order": {"agree": 13, "disagree": 0, "too_close_to_tell": 2}, "mean_difference": 0.715, "mean_absolute_difference_as_percent_of_the_mean_size": 10.4, "mean_absolute_difference_in_changes_between_members_as_percent_of_their_mean_size": 9.4}}}, {"quantity": "the mean surface stress, in N/m", "methods_and_checks": ["Single points, in VASP unless another code is named, on r²SCAN+rVV10 structures that the learned potential PET-MAD searched, at 0 K with static nuclei. One-shot HSE06 is HSE06's energy and levels on r²SCAN+rVV10's orbitals, without self-consistency. It hasn't been checked against measurements. A search with twice the effort, from another seed, found a lower form, by over 0.02 J/m², in 3 of 34 films with an ending or moved ions that keep their phase. The largest gain was 0.09 J/m², or 8% of their mean surface energy. The records give the forms so found, but a film with no such start may have missed as much."], "members": [{"member": "at -3% biaxial strain", "r²SCAN+rVV10": 2.11}, {"member": "at -1.5% biaxial strain", "r²SCAN+rVV10": 1.46}, {"member": "at its crystal's own lattice", "r²SCAN+rVV10": 0.81}, {"member": "at +1.5% biaxial strain", "r²SCAN+rVV10": 0.45}, {"member": "at +3% biaxial strain", "r²SCAN+rVV10": 0.26}]}, {"quantity": "the vacuum's level beside the polarisation's negative face, over that beside its positive one, in eV", "methods_and_checks": ["Single points, in VASP unless another code is named, on r²SCAN+rVV10 structures that the learned potential PET-MAD searched, at 0 K with static nuclei. One-shot HSE06 is HSE06's energy and levels on r²SCAN+rVV10's orbitals, without self-consistency. It hasn't been checked against measurements. A search with twice the effort, from another seed, found a lower form, by over 0.02 J/m², in 3 of 34 films with an ending or moved ions that keep their phase. The largest gain was 0.09 J/m², or 8% of their mean surface energy. The records give the forms so found, but a film with no such start may have missed as much. With hydrogen on the faces, the levels depend on which of several nearly tied arrangements is lowest. In 33 of our first 94 watered films with several forms, those within 0.1 eV of each other differed by over 0.5 eV in the vacuum's step, and by up to 1.9 eV, or 30% of an ionisation energy."], "members": [{"member": "at -3% biaxial strain", "r²SCAN+rVV10": 0.6, "r²SCAN": 0.6, "PBEsol": 0.57, "LDA": 0.58}, {"member": "at -1.5% biaxial strain", "r²SCAN+rVV10": 0.36, "r²SCAN": 0.35, "PBEsol": 0.33, "LDA": 0.34}, {"member": "at its crystal's own lattice", "r²SCAN+rVV10": -0.09, "r²SCAN": -0.09, "PBEsol": -0.11, "LDA": -0.11}, {"member": "at +1.5% biaxial strain", "r²SCAN+rVV10": -0.28, "r²SCAN": -0.29, "PBEsol": -0.3, "LDA": -0.31}, {"member": "at +3% biaxial strain", "r²SCAN+rVV10": -0.53, "r²SCAN": -0.53, "PBEsol": -0.55, "LDA": -0.56}, {"member": "with its lattice free", "r²SCAN+rVV10": -0.11, "r²SCAN": -0.11, "PBEsol": -0.13, "LDA": -0.13}], "agreement": {"margin": 0.05, "all methods": {"on_each_member's_sign": {"agree": 6, "disagree": 0}, "on_each_pair's_order": {"agree": 14, "disagree": 0, "too_close_to_tell": 1}}, "r²SCAN against r²SCAN+rVV10": {"on_each_member's_sign": {"agree": 6, "disagree": 0}, "on_each_pair's_order": {"agree": 14, "disagree": 0, "too_close_to_tell": 1}, "mean_difference": -0.00333, "mean_absolute_difference_as_percent_of_the_mean_size": 1.0, "mean_absolute_difference_in_changes_between_members_as_percent_of_their_mean_size": 1.1}, "PBEsol against r²SCAN+rVV10": {"on_each_member's_sign": {"agree": 6, "disagree": 0}, "on_each_pair's_order": {"agree": 14, "disagree": 0, "too_close_to_tell": 1}, "mean_difference": -0.0233, "mean_absolute_difference_as_percent_of_the_mean_size": 7.1, "mean_absolute_difference_in_changes_between_members_as_percent_of_their_mean_size": 1.1}, "LDA against r²SCAN+rVV10": {"on_each_member's_sign": {"agree": 6, "disagree": 0}, "on_each_pair's_order": {"agree": 14, "disagree": 0, "too_close_to_tell": 1}, "mean_difference": -0.0233, "mean_absolute_difference_as_percent_of_the_mean_size": 7.1, "mean_absolute_difference_in_changes_between_members_as_percent_of_their_mean_size": 1.1}}}, {"quantity": "the polar shift in the film's middle, as a percentage of the crystal's", "methods_and_checks": ["Single points, in VASP unless another code is named, on r²SCAN+rVV10 structures that the learned potential PET-MAD searched, at 0 K with static nuclei. One-shot HSE06 is HSE06's energy and levels on r²SCAN+rVV10's orbitals, without self-consistency. It hasn't been checked against measurements. A search with twice the effort, from another seed, found a lower form, by over 0.02 J/m², in 3 of 34 films with an ending or moved ions that keep their phase. The largest gain was 0.09 J/m², or 8% of their mean surface energy. The records give the forms so found, but a film with no such start may have missed as much. With hydrogen on the faces, the levels depend on which of several nearly tied arrangements is lowest. In 33 of our first 94 watered films with several forms, those within 0.1 eV of each other differed by over 0.5 eV in the vacuum's step, and by up to 1.9 eV, or 30% of an ionisation energy."], "members": [{"member": "at -3% biaxial strain", "r²SCAN+rVV10": 104.0}, {"member": "at -1.5% biaxial strain", "r²SCAN+rVV10": 107.0}, {"member": "at its crystal's own lattice", "r²SCAN+rVV10": 110.0}, {"member": "at +1.5% biaxial strain", "r²SCAN+rVV10": 116.0}, {"member": "at +3% biaxial strain", "r²SCAN+rVV10": 126.0}, {"member": "with its lattice free", "r²SCAN+rVV10": 110.0}]}]}